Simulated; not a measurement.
{"formula": "NaNpCl5", "space_group": "C2/c", "property": "magnetic ordering temperature, exchange couplings and magnons", "method": {"name": "r²SCAN+U (U = 1 eV on Np) fit to collinear orders' energies, with a classical Monte Carlo", "program": "The DFT code and UppASD 6.0.2", "known_error": "Our tests had too few crystals with such spins to give its error."}, "notes": ["These values belong to the calculated collinear order, which may well not be the real one, and another order would have others.", "The couplings are from the energies of collinear orders, with the relaxed crystal held. 13 runs were made, in cells of up to 28 atoms. The k-meshes have 12 to 30 points.", "The Curie–Weiss temperature is much rougher than an ordering temperature, and can have the wrong sign where couplings compete.", "With the same couplings, quantum spins S would have mean-field and Curie–Weiss temperatures (S + 1)/S times as large as these classical ones.", "With a U the couplings and magnons may still be too strong. Classical spins order too low, which can hide that in the temperature.", "The remaining notes are on the crystal's structure and ground state.", "The ground state's moments on neptunium are the spins alone, without the orbital moments that spin–orbit coupling brings. The real moments on neptunium, and their order, may be quite different, or they may vanish.", "r²SCAN+U can choose the wrong magnetic order, or give one to a crystal that really has none."], "caution": "Some of these results are doubtful; see the notes after them.", "structure": {"cell": {"a": 11.534, "b": 8.162, "c": 10.331, "beta": 116.04}, "sites": [["Na", "4e", 0, 0.4785, 0.25], ["Np", "4a", 0, 0, 0], ["Cl", "4e", 0, 0.1091, 0.25], ["Cl", "8f", 0.0649, 0.2952, 0.9716], ["Cl", "8f", 0.237, 0.0833, 0.6396]], "relaxed_in": "r²SCAN+U (U = 1 eV on Np)", "starting_structure": "a calculated one from the Alexandria database"}, "values": {"curie_temperature_K": null}, "ground_state": {"method": "r²SCAN+U", "program": "dft", "energy_above_hull_meV_per_atom": 39, "magnetic_order": "ferromagnetic", "kind_of_order_is_decided_in_this_method": false}, "notes_on_the_results": {"notes": ["Because of the f moments of Np, none of the figures below is given as a value.", "They are fitted to E = −Σ J e·e over pairs of unit vectors, so a positive J favours parallel spins. There are 5 couplings, out to 8.2 Å, which take in those of longer bonds. Of the couplings, 1 is too small to tell from none, and taken as none. The fit misses the energies by 0.00 meV per spin, where those energies span 0.75 meV per spin. The spins are Np 3.0 μB, by the orders' net moments. Spin–orbit coupling is left out, and the functional describes the f moments of Np badly, so what follows may be far from the truth.", "The chief couplings in meV, each with the first atom's number of such neighbours: Np–Np +0.35 (2 at 5.17 Å), +0.01 (2 at 7.06 Å), −0.01 (4 at 7.10 Å), +0.01 (2 at 8.16 Å).", "All of one atom's couplings add up to: Np +0.72 meV.", "Cooled in UppASD, the model ends in another collinear order, 0.02 meV per spin below this order. That gain is 5.1% of the cooled state's energy. In that state the Np–Np pairs at 7.06 Å that are parallel in this order have a mean cosine of −1.00, and the Np–Np pairs at 7.10 Å that are parallel in this order have a mean cosine of −1.00.", "In a classical Monte Carlo (UppASD) the cooled state orders at 0.98 K, against 2.9 K in mean field. That state isn't the collinear order that was calculated. The Curie–Weiss temperature is +2.8 K for these classical spins.", "The remaining notes are on the crystal's structure and ground state.", "The magnetic order is undecided, since the lowest states are too close to rank with confidence.", "The gap depends on the order: in r²SCAN+U and on the same k-points, another state, with opposed spins and no net moment, has a gap that is 0.07 eV wider."]}, "run_times": {"this_property": ["r²SCAN+U single point, 12 runs (spin-polarised): from 21 s to 1.8 min (both of those: 28 atoms, 12 k-points) on 16 vCPUs, summing to 11 min.", "r²SCAN+U single point (14 atoms, 30 k-points, spin-polarised): 1.9 min on 4 vCPUs (Intel Xeon).", "UppASD, classical Heisenberg Monte Carlo temperature scan with the model's ground state (2 spins and 10 couplings per cell, supercells of some thousands of spins): 28 s on 16 vCPUs (AMD EPYC).", "Together these used 3.1 vCPU-hours."]}}